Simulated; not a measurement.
{"formula": "SrAu2Ga2", "space_group": "P4/nmm", "property": "surface energy and work function", "of": {"face": "(1 0 0)", "termination": "SrAu2Ga2, with SrAu2Ga2 at 2.26 Å beneath it as cut"}, "method": {"name": "r²SCAN on a slab", "program": "dft", "known_error": "In our r²SCAN tests, work functions were 0.2 eV too low on average and up to 0.7 (37 faces of 16 crystals), and five elements' mean surface energies within 21% of measurement; compounds' are untested."}, "notes": ["The surface stress is rough: in our test on one face of a metal, it went from 0.8 to 1.9 N/m with the mesh and the thickness.", "The cut breaks 12.7 Sr–Au (3.43 to 3.47 Å), 12.7 Sr–Ga (3.45 Å), 8.4 Au–Ga (2.61 to 2.63 Å), 4.2 Au–Au (3.19 Å) and 4.2 Ga–Ga (3.19 Å) bonds per nm², for the two new faces together.", "The slab is bare and stoichiometric. A learned potential (PET-OMat) chose its cut and starting positions, from which r²SCAN relaxed it. A reconstruction may have been missed, and no other thickness was tried.", "The values leave out spin–orbit coupling."], "structure": {"origin_choice": 2, "cell": {"a": 4.512, "c": 10.5}, "sites": [["Sr", "2c", 0.25, 0.25, 0.2509], ["Au", "2a", 0.75, 0.25, 0], ["Au", "2c", 0.25, 0.25, 0.6286], ["Ga", "2b", 0.75, 0.25, 0.5], ["Ga", "2c", 0.25, 0.25, 0.8742]], "relaxed_in": "r²SCAN", "starting_structure": "a calculated one from the Materials Project", "slab": {"atoms": 30, "thickness_A": 13.5, "surface_cell": {"a": 4.51, "b": 10.5, "gamma": 90.0}}}, "values": {"surface_energy_J_per_m2": 0.87, "work_function_eV": 3.82, "tensile_surface_stress_averaged_over_directions_N_per_m": 0.9, "outer_atoms_move_out_from_slab_middle_A": {"Sr": -0.08, "Au": -0.13, "Ga": {"least": 0.01, "greatest": 0.22}}}, "ground_state": {"method": "r²SCAN", "program": "dft", "energy_above_hull_meV_per_atom": 0, "magnetic_order": "none"}, "run_times": {"this_property": ["The learned potential PET-OMat, first guess at the structure, which DFT may not use (10 atoms): 10 s on 4 vCPUs (AMD EPYC).", "The learned potential PET-OMat, screening and relaxations of candidate slabs, 3 runs (at most 112 atoms): from 45 s (1 face) to 8.1 min (13 faces) on 16 vCPUs (AMD EPYC), summing to 9.8 min.", "r²SCAN relaxation in a fixed cell (40 atoms, 18 k-points, cell with vacuum, 5 steps): 4 s on one H100 GPU.", "r²SCAN single point, 3 runs: from 48 s (10 atoms, 1,080 k-points) to 2.4 min (40 atoms, 45 k-points, cell with vacuum) on 4 vCPUs (Intel Xeon 6975P-C), summing to 5.3 min.", "r²SCAN relaxation in a fixed cell, 3 runs (cell with vacuum): from 26 s (20 atoms, 64 k-points, 4 steps) to 59 s (30 atoms, 32 k-points, 5 steps) on 16 vCPUs (AMD EPYC), summing to 2.2 min.", "r²SCAN single point, 5 runs: from 15 s (10 atoms, 1,008 k-points) to 52 s (40 atoms, 81 k-points, cell with vacuum) on 16 vCPUs (AMD EPYC), summing to 2.7 min.", "Together these used 4.3 vCPU-hours and 4 s of an H100.", "These runs were for 4 cuts of its faces together."]}}